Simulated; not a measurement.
{"material": "Ca₂N on Cd₂SeTe(001)", "family": "metallic compounds on III–V and II–VI semiconductors", "design": {"semiconductor": "Cd2SeTe", "face": "(001)", "contact": "Ca2N"}, "name": "Ca₂N on Cd₂SeTe(001)", "semiconductor": "Cd2SeTe", "semiconductor_face": "(001)", "contact": "Ca2N", "contact_structure": "relaxed from COD 2200084", "contact_space_group": "R-3m", "spin": "none, so any magnetic order is left out", "terminating_element": null, "segregated_element": null, "method": "Periodic cells of alternating semiconductor and contact, each with two interfaces and its own orientation of the contact, which takes the strain. The learned potential PET-MAD chose each cell's endings and arrangement. Our DFT code then relaxed all but the semiconductor's middle in r²SCAN (PAW, 480 eV). A barrier joins r²SCAN's Fermi level to the bulk's HSE06 band edges through the electrostatic potential in that middle, with spin–orbit coupling in the valence edge. It and the interface energy are means of the cell's two interfaces. The interface energy is against the bulk semiconductor and the strained contact, whose strain energy is the learned potential's, at the chemical potentials given, which are in the middle of any range that is left free, and against the pure element for any added atoms. That with no reservoir has each cell at the potentials that favour it least, of those that the two crystals allow with the difference between the two mixed elements held as given. A relaxation has settled once its forces are under 0.12 eV/Å and the next step promises under 0.03 eV, or once they are under 0.35 eV/Å and two steps have gained under 0.03 eV.", "check_against_measurements": {"summary": "This method failed its comparison with measurements on such contacts. Against 47 published barriers of cleanly laid contacts on III–V crystals, nearly all pure metals and two on an antimony-covered face, it was 0.30 eV off (root mean square), and 0.19 eV too low on average. The difference between two contacts on one crystal was 0.22 eV off, which is worse than the 0.17 eV of predicting none, though the difference between two semiconductors under one metal did beat that. These compounds, the ordered alloys and interface energies are unchecked. So these values are this method's, and aren't known to be a real contact's.", "properties": {}}, "notes": ["every interface is clean and at 0 K; the search lets the outer 3 to 4 Å of each crystal mix, which for a reactive metal can take up most or all of the contact, as that may be only 11 Å thick", "the search is short and can miss the lowest arrangement, and the barriers have no image lowering or band bending", "the k-mesh is shifted to leave out the zone's centre, so states at a band's very edge aren't sampled; a negative barrier means that the Fermi level lies in the band, and its size is rough", "VASP supplied the band edges' small steps from the k-mesh to the true extrema, and the spin–orbit shift", "the two mixed elements' chemical potentials differ as the energies of formation of CdSe and CdTe do, or as nearly as the contact allows", "Cd₂SeTe is an ordered crystal, which stands for the alloy with equal parts", "a parent compound's calculated gap is 0.2 to 0.4 eV too narrow, so this crystal's is probably narrower than the real alloy's", "the comparison with measurements above has no II–VI crystal; in a separate one, electron barriers on ZnS, ZnTe and CdTe were nearly 0.4 eV too low"], "caution": "Some of these results are doubtful; see the notes after them.", "electron_barrier_eV": 0.02, "hole_barrier_eV": 1.08, "hse06_band_gap_eV": 1.1, "interface_energy_J_per_m2": -2.23, "interface_energy_with_no_reservoir_J_per_m2": -1.09, "values_are": "means over the cells", "cells_without_a_result": 0, "barrier_standard_error_eV": 0.14, "barrier_standard_error_is": "from the 0.14 eV by which such a contact's cells usually scatter", "chemical_potentials_against_the_elements_eV": {"Cd": -0.55, "Se": -0.95, "Te": -0.55, "Ca": -0.67, "N": -1.35}, "cells": [{"contact_face": "(0001)", "contact_strains_percent": [6.4, 2.4], "area_angstrom2": 60.8, "formula": "Ca28Cd24N10Se13Te17", "electron_barrier_eV": 0.02, "hole_barrier_eV": 1.08, "interface_energy_J_per_m2": -2.23, "rough_electron_barriers_at_the_semiconductors_upper_and_lower_faces_from_the_field_in_its_middle_eV": [-0.06, 0.1], "depth_of_the_deepest_atom_whose_bonding_differs_from_the_bulks_angstrom": 3.4, "k_mesh": [4, 4, 1], "largest_force_eV_per_angstrom": 0.087, "relaxation_settled": true, "thickest_mixed_layer_angstrom": 5.3, "contact_atoms": 38, "contact_atoms_over_3.6_angstrom_from_the_semiconductors": 20, "structure_from_the_learned_potential": {"lattice_angstrom": [[4.5, 4.501, 0.0], [-9.0, 4.501, 0.0], [-1.611, 0.448, 45.879]], "species": ["Te", "Te", "Te", "Ca", "Ca", "Ca", "Te", "Cd", "Ca", "Cd", "Cd", "Se", "Se", "Se", "Cd", "Cd", "Cd", "Te", "Te", "Te", "Cd", "Cd", "Cd", "Se", "Se", "Se", "Cd", "Cd", "Cd", "Te", "Te", "Te", "Cd", "Cd", "Cd", "Se", "Se", "Se", "Cd", "Cd", "Cd", "Te", "Te", "Te", "Cd", "Cd", "Cd", "Se", "Se", "Cd", "Ca", "Cd", "Cd", "Se", "Te", "Se", "Ca", "Ca", "Ca", "Te", "Te", "Te", "Ca", "Ca", "Ca", "Ca", "Ca", "N", "N", "N", "N", "N", "Ca", "Ca", "Ca", "Ca", "Ca", "Ca", "Ca", "Ca", "Ca", "Ca", "N", "N", "N", "N", "N", "Ca", "Ca", "Ca", "Ca", "Ca"], "cartesian_positions_angstrom": [[-3.694, 8.455, -14.07], [0.95, 4.379, -14.096], [-3.559, 4.189, -13.918], [-1.225, 1.975, -13.234], [-1.351, 6.458, -13.097], [-5.873, 6.402, -12.442], [0.443, 1.925, -10.767], [-1.689, 7.401, -10.124], [-0.036, 4.53, -9.28], [-4.548, 8.404, -9.398], [-4.525, 5.552, -9.396], [-6.727, 4.457, -7.842], [2.341, 4.503, -7.823], [-2.449, 4.529, -7.887], [-2.25, 6.751, -6.324], [-6.75, 6.751, -6.324], [-2.25, 2.25, -6.324], [0.0, 6.751, -4.631], [-4.5, 6.751, -4.631], [0.0, 2.25, -4.631], [-4.5, 4.501, -2.94], [0.0, 0.0, -2.94], [0.0, 4.501, -2.94], [-6.75, 4.501, -1.47], [2.25, 4.501, -1.47], [-2.25, 4.501, -1.47], [-2.25, 6.751, 0.0], [-6.75, 6.751, 0.0], [-2.25, 2.25, 0.0], [0.0, 6.751, 1.693], [-4.5, 6.751, 1.693], [0.0, 2.25, 1.693], [-4.5, 4.501, 3.384], [0.0, 0.0, 3.384], [0.0, 4.501, 3.384], [-6.75, 4.501, 4.854], [2.25, 4.501, 4.854], [-2.25, 4.501, 4.854], [-2.25, 6.751, 6.324], [-6.75, 6.751, 6.324], [-2.25, 2.25, 6.324], [-0.0, 6.617, 8.078], [-4.491, 6.888, 8.061], [-0.026, 2.344, 8.077], [-5.072, 4.508, 9.25], [4.42, 4.662, 9.787], [-0.23, 4.503, 9.936], [2.232, 4.25, 11.276], [-6.798, 4.454, 11.2], [-1.178, 3.731, 12.411], [-2.455, 6.539, 12.618], [-6.619, 6.557, 12.796], [-2.569, 1.359, 13.304], [-0.328, 6.23, 14.486], [0.008, 1.916, 14.418], [-4.576, 6.361, 14.436], [-4.643, 4.094, 16.383], [-4.687, 8.4, 16.558], [-0.201, 4.19, 16.63], [-2.404, 1.811, 17.764], [-6.85, 6.184, 17.783], [-2.535, 6.151, 17.852], [-5.752, 2.921, 20.445], [-2.169, 3.855, 20.408], [0.577, 1.185, 20.477], [-4.813, 6.499, 20.394], [1.506, 4.76, 20.488], [-3.342, 8.047, 21.632], [-4.237, 4.439, 21.611], [-1.536, 1.742, 21.701], [2.058, 2.648, 21.693], [-0.63, 5.338, 21.632], [-3.64, 2.337, 22.874], [-0.055, 3.251, 22.879], [-6.339, 5.04, 22.859], [-2.748, 5.931, 22.861], [3.575, 4.119, 22.858], [-3.352, 8.004, 26.726], [-4.274, 4.451, 26.732], [-1.564, 1.713, 26.743], [2.033, 2.613, 26.726], [-0.627, 5.34, 26.721], [3.526, 4.105, 27.9], [-6.374, 5.017, 27.962], [-3.662, 2.306, 28.022], [-0.059, 3.201, 27.97], [-2.778, 5.93, 28.0], [-5.713, 2.899, 29.176], [-2.147, 3.876, 29.099], [0.5, 1.056, 29.118], [-4.916, 6.518, 29.176], [1.432, 4.683, 29.179]]}, "structure_relaxed_in_r2scan": {"lattice_angstrom": [[4.5, 4.501, 0.0], [-9.0, 4.501, 0.0], [-1.511, 0.316, 45.885]], "species": ["Te", "Te", "Te", "Ca", "Ca", "Ca", "Te", "Cd", "Ca", "Cd", "Cd", "Se", "Se", "Se", "Cd", "Cd", "Cd", "Te", "Te", "Te", "Cd", "Cd", "Cd", "Se", "Se", "Se", "Cd", "Cd", "Cd", "Te", "Te", "Te", "Cd", "Cd", "Cd", "Se", "Se", "Se", "Cd", "Cd", "Cd", "Te", "Te", "Te", "Cd", "Cd", "Cd", "Se", "Se", "Cd", "Ca", "Cd", "Cd", "Se", "Te", "Se", "Ca", "Ca", "Ca", "Te", "Te", "Te", "Ca", "Ca", "Ca", "Ca", "Ca", "N", "N", "N", "N", "N", "Ca", "Ca", "Ca", "Ca", "Ca", "Ca", "Ca", "Ca", "Ca", "Ca", "N", "N", "N", "N", "N", "Ca", "Ca", "Ca", "Ca", "Ca"], "cartesian_positions_angstrom": [[-3.754, 8.551, -14.094], [0.861, 4.513, -14.09], [-3.487, 4.251, -14.018], [-1.289, 2.051, -13.142], [-1.446, 6.535, -12.899], [-5.933, 6.312, -12.351], [0.413, 2.054, -10.721], [-1.152, 8.099, -10.14], [-0.113, 4.666, -9.212], [-4.451, 8.55, -9.264], [-3.6, 5.871, -10.058], [-6.723, 4.453, -7.759], [2.327, 4.507, -7.802], [-2.51, 4.52, -7.822], [-2.25, 6.751, -6.324], [-6.75, 6.751, -6.324], [-2.25, 2.25, -6.324], [0.0, 6.751, -4.631], [-4.5, 6.751, -4.631], [0.0, 2.25, -4.631], [-4.5, 4.501, -2.94], [0.0, 0.0, -2.94], [0.0, 4.501, -2.94], [-6.75, 4.501, -1.47], [2.25, 4.501, -1.47], [-2.25, 4.501, -1.47], [-2.25, 6.751, 0.0], [-6.75, 6.751, 0.0], [-2.25, 2.25, 0.0], [0.0, 6.751, 1.693], [-4.5, 6.751, 1.693], [0.0, 2.25, 1.693], [-4.5, 4.501, 3.384], [0.0, 0.0, 3.384], [0.0, 4.501, 3.384], [-6.75, 4.501, 4.854], [2.25, 4.501, 4.854], [-2.25, 4.501, 4.854], [-2.25, 6.751, 6.324], [-6.75, 6.751, 6.324], [-2.25, 2.25, 6.324], [0.024, 6.67, 8.02], [-4.494, 6.839, 8.047], [-0.023, 2.41, 8.09], [-5.135, 4.5, 9.359], [4.368, 4.656, 9.756], [-0.243, 4.695, 10.162], [2.234, 4.186, 11.249], [-6.894, 4.362, 11.229], [-2.653, 3.458, 10.913], [-2.076, 6.351, 12.585], [-6.688, 6.526, 12.824], [-2.626, 1.642, 13.041], [-0.18, 6.32, 14.676], [-0.098, 1.946, 14.338], [-4.438, 6.38, 14.244], [-4.538, 4.268, 16.188], [-4.521, 8.441, 16.317], [-0.048, 4.143, 16.538], [-2.084, 1.598, 17.888], [-6.746, 6.005, 17.741], [-2.471, 5.978, 17.878], [-5.793, 2.954, 20.35], [-2.181, 3.859, 20.355], [0.514, 1.193, 20.382], [-4.829, 6.508, 20.298], [1.479, 4.775, 20.506], [-3.373, 8.06, 21.562], [-4.268, 4.446, 21.561], [-1.571, 1.741, 21.759], [2.02, 2.656, 21.661], [-0.665, 5.349, 21.618], [-3.684, 2.365, 22.824], [-0.083, 3.248, 22.844], [-6.373, 5.059, 22.762], [-2.775, 5.945, 22.768], [3.563, 4.117, 22.82], [-3.371, 7.994, 26.761], [-4.298, 4.437, 26.778], [-1.598, 1.719, 26.766], [2.018, 2.61, 26.742], [-0.662, 5.319, 26.773], [3.508, 4.106, 27.885], [-6.399, 5.012, 27.983], [-3.676, 2.298, 28.046], [-0.086, 3.199, 27.988], [-2.798, 5.92, 28.025], [-5.73, 2.885, 29.23], [-2.191, 3.88, 29.178], [0.47, 1.054, 29.122], [-4.925, 6.505, 29.213], [1.407, 4.673, 29.208]]}}], "notes_on_the_results": {"notes": ["in cell 1 the two interfaces together are rich in the semiconductor's anions, as the search could choose among a face's endings and add atoms; a real contact with fewer to draw on could have another barrier", "at electron barriers under 0.14 eV the Fermi level is inside r²SCAN's own conduction band, whose electrons may hold the barrier up", "in its cell the two crystals have mixed, so the interface isn't abrupt: the barrier there is that of the mixed layer found, and not of the contact's own crystal and face, and the interface energy includes the heat of that reaction, as far as this thin cell and short search let it go", "the search could add or remove atoms at the chemical potentials given, as if from a reservoir, and the interface energy includes what that gained; had the two crystals been their only source, with pure elements left over or the alloy's proportions shifted, the same cells would give −1.09 J/m², or less if those elements reacted in turn", "along (001) this ordered alloy is a stack of pure planes, and the search tried only three of each face's four endings, so which parent compound's layer meets the contact, and a surplus of up to a plane, may come from that limit or from only a slight preference"]}, "run_times": ["structure search with the learned potential PET-MAD, 2 runs (92 to 137 atoms): 456 to 752 s each on 16 vCPUs (AMD EPYC).", "r²SCAN relaxation in our DFT code (92 atoms): 688 s on 16 vCPUs (Intel Xeon).", "r²SCAN single point in our DFT code (92 atoms): 1,266 s on 16 vCPUs (Intel Xeon)."]}